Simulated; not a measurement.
{"formula": "V12IrSi3", "space_group": "Pmmm", "property": "optical response and colour of a metal", "method": {"name": "r²SCAN", "program": "dft", "known_error": "In our tests on 21 metals, its reflectance near 633 nm missed the measured one by 4 percentage points in the median, but by 19 to 28 in copper, TiN and AuAl₂, and in an earlier test by 38 in VN."}, "notes": ["The spectrum is that of independent particles, without local fields or spin–orbit coupling. The free electrons' damping isn't calculated, but taken as 0.1 eV. The transitions between bands are smeared by 0.1 eV, and their lifetimes, which would smooth peaks and dips, are left out.", "A reflectance is a flat surface's at normal incidence, and the colour is that of its mirror reflection in daylight. They and ε are means over polarisations. The film is free-standing and has that mean ε, and the sunlight is AM1.5G. The sphere is far smaller than the wavelength, and a value for a range is a mean over photon energy.", "The lowest plasmon is taken as the first energy at which ε₁ rises through zero with an ε₂ under 2, or under 5 if that zero is sharp. The strongest peak of energy loss can lie far higher. Over 8 eV ε₁ often grazes zero, so the plasmon can be many eV wide, and another zero could have counted. Its energy hasn't been tested against measurement."], "structure": {"cell": {"a": 4.695, "b": 4.696, "c": 9.399}, "sites": [["V", "2m", 0, 0.2489, 0], ["V", "2n", 0, 0.2467, 0.5], ["V", "2s", 0.5, 0, 0.1211], ["V", "2s", 0.5, 0, 0.3703], ["V", "4x", 0.2488, 0.5, 0.2524], ["Ir", "1f", 0.5, 0.5, 0], ["Si", "1h", 0.5, 0.5, 0.5], ["Si", "2q", 0, 0, 0.2521]], "relaxed_in": "r²SCAN", "starting_structure": "a calculated one from the Alexandria database"}, "values": {"unscreened_plasma_energy_of_free_electrons_eV": 2.33, "polarisation_of_plasmon_and_onset": "none, as they are those of the mean ε", "lowest_plasmon_eV": 21.39, "interband_onset_eV": null, "reflectance_percent": {"450 nm": 60, "550 nm": 62, "633 nm": 64, "650 nm": 64}, "permittivity_at_633_nm": {"ε1": -4.8, "ε2": 31}, "interband_ε2": {"0.5 eV": 127, "0.75 eV": 68, "1 eV": 57, "1.25 eV": 50, "1.5 eV": 46, "2 eV": 31, "3 eV": 20, "5 eV": 10}, "plasmonic_quality_−ε1/ε2_at_633_nm": 0.15, "colour_CIELAB": {"L*": 83, "a*": 0, "b*": 2, "C*": 2}, "sunlight_absorbed_by_an_opaque_piece_percent": 35, "daylight_through_a_10_nm_film_percent": 14, "width_of_hyperbolic_range_eV": 0.0, "absorption_of_a_small_sphere_in_water_um2_per_um3": {"400 to 700 nm": 11, "700 to 1350 nm": 3.0}, "mean_interband_ε2_from_800_to_2500_nm": 64}, "ground_state": {"method": "r²SCAN", "program": "dft", "energy_above_hull_meV_per_atom": 3, "magnetic_order": "none"}, "notes_on_the_results": {"notes": ["The mean ε₁ first rises through zero at 0.35 eV, but with an ε₂ of 173 that is too damped to count as a plasmon. The lowest zero that is sharp, or has little loss, is the plasmon at 21.39 eV.", "The mean ε₂ of the transitions between bands is already over 1 at 0.3 eV, the lowest energy that is looked at, so no onset is given. A clear window, in which it stays under 1 just above the plasmon, is looked for only where the plasmon lies under 5 eV.", "At 633 nm, depending on the polarisation, it reflects 63% along a, 65% along b and 62% along c, a contrast of 3 points.", "The absorption of a small sphere of it in water has no strong, clear peak between 0.5 and 5 eV, but rises to 52 μm² per μm³ by 5 eV. The sphere's plasmon needs ε₁ near −3.5 and a small ε₂.", "From 1.09 eV to 1.60 eV, ε₁ is negative for one polarisation and positive for another, and that is the widest of several such stretches. But to count as hyperbolic it has to be larger in size than ε₂ in both, and no such range is 0.05 eV wide. Within that stretch it comes nearest at 1.23 eV, where ε is −3.0 + 50i along a, 1.5 + 50i along b and 3.2 + 53i along c."]}, "run_times": {"this_property": ["r²SCAN single point with independent-particle optics (16 atoms, 294 k-points, 147-point k-mesh for the optics, 225 bands, k·p interpolation between the k-points): 3.2 min on 4 vCPUs (AMD EPYC)."]}}